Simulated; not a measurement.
{"formula": "Y2Mo3O12", "space_group": "P-42_1m", "property": "Raman spectrum", "method": {"name": "harmonic modes at Γ, from force constants, Born charges and Raman tensors by perturbation theory in r²SCAN, with Placzek's formula for a powder's areas at 532 nm and 300 K, off resonance", "program": "The DFT code, with our own scripts for the modes, their symmetries and their areas", "known_error": "In our tests on 40 insulators, half of 110 measured Raman lines were met within 1.4%, and nine in ten within 7%; the line of largest area was the one that is measured strongest in 8 of 10 crystals (whose spectra we took from memory), and no efficiency was set against a measured one."}, "notes": ["Strongest means of largest area. Widths aren't calculated, and a narrow line may stand taller.", "Only a few kinds of bond are examined in naming a mode's motion, so it may also stretch others.", "Stability away from Γ wasn't calculated.", "The remaining notes are on the crystal's structure and ground state.", "A real form can lie above another if it is made at high pressure or temperature. DFT can also misrank two forms, as r²SCAN puts rutile above anatase, and hcp Co above bcc.", "In a wide-gap oxide of Ti, V, Nb, Ta, Mo or W, the gap in r²SCAN is typically 0 to 15% below the measured edge of absorption, by our tests."], "caution": "The crystal's structure or ground state is in some doubt; see the notes after the results.", "values": {"lines_allowed_by_symmetry": 64, "strongest_line_cm-1": 979, "strongest_line_percent_of_area": 20, "strongest_line_efficiency_1e-9_per_cm_per_sr": 160, "total_efficiency_1e-9_per_cm_per_sr": 780, "lines": [{"frequency_cm-1": 38, "symmetry": "E", "area_percent_of_strongest": null, "kinetic_energy_and_motion": "O 76%; turns MoO₄ groups"}, {"frequency_cm-1": 62, "symmetry": "E", "area_percent_of_strongest": 1, "kinetic_energy_and_motion": "Mo 37%, Y 32%, O 31%; shifts MoO₄ groups"}, {"frequency_cm-1": 71, "symmetry": "B1", "area_percent_of_strongest": 5, "kinetic_energy_and_motion": "Mo 39%, Y 33%, O 28%; shifts MoO₄ groups"}, {"frequency_cm-1": 87, "symmetry": "B1", "area_percent_of_strongest": "<1", "kinetic_energy_and_motion": "O 69%, Mo 25%"}, {"frequency_cm-1": 92, "symmetry": "E", "area_percent_of_strongest": 3, "kinetic_energy_and_motion": "Mo 51%, O 48%; shifts MoO₄ groups"}, {"frequency_cm-1": 98, "symmetry": "B2", "area_percent_of_strongest": "<1", "kinetic_energy_and_motion": "O 74%, Mo 24%; turns MoO₄ groups"}, {"frequency_cm-1": 103, "symmetry": "E", "area_percent_of_strongest": 1, "kinetic_energy_and_motion": "Mo 46%, O 40%; shifts MoO₄ groups"}, {"frequency_cm-1": 116, "symmetry": "A1", "area_percent_of_strongest": "<1", "kinetic_energy_and_motion": "Mo 41%, Y 31%, O 28%; shifts MoO₄ groups"}, {"frequency_cm-1": 119, "symmetry": "E", "area_percent_of_strongest": "<1", "kinetic_energy_and_motion": "O 51%, Mo 42%; shifts MoO₄ groups"}, {"frequency_cm-1": 122, "symmetry": "B1", "area_percent_of_strongest": 5, "kinetic_energy_and_motion": "O 68%, Mo 26%"}, {"frequency_cm-1": 144, "symmetry": "A1", "area_percent_of_strongest": 2, "kinetic_energy_and_motion": "Mo 63%, O 34%; shifts MoO₄ groups"}, {"frequency_cm-1": 144, "symmetry": "B2", "area_percent_of_strongest": "<1", "kinetic_energy_and_motion": "Y 60%, O 21%, Mo 18%"}, {"frequency_cm-1": 147, "symmetry": "E", "area_percent_of_strongest": 3, "kinetic_energy_and_motion": "O 75%; turns MoO₄ groups"}, {"frequency_cm-1": 156, "symmetry": "E", "area_percent_of_strongest": "<1", "kinetic_energy_and_motion": "O 77%, Y 15%; turns MoO₄ groups"}, {"frequency_cm-1": 160, "symmetry": "E", "area_percent_of_strongest": 1, "kinetic_energy_and_motion": "O 56%, Y 28%, Mo 16%"}, {"frequency_cm-1": 170, "symmetry": "B2", "area_percent_of_strongest": 1, "kinetic_energy_and_motion": "Mo 61%, O 32%; shifts MoO₄ groups"}, {"frequency_cm-1": 173, "symmetry": "A1", "area_percent_of_strongest": 2, "kinetic_energy_and_motion": "O 63%, Y 35%; turns MoO₄ groups"}, {"frequency_cm-1": 179, "symmetry": "E", "area_percent_of_strongest": 5, "kinetic_energy_and_motion": "O 61%, Y 30%"}, {"frequency_cm-1": 180, "symmetry": "B1", "area_percent_of_strongest": "<1", "kinetic_energy_and_motion": "O 72%, Mo 19%; turns MoO₄ groups"}, {"frequency_cm-1": 187, "symmetry": "A1", "area_percent_of_strongest": 1, "kinetic_energy_and_motion": "Y 58%, O 30%"}, {"frequency_cm-1": 208, "symmetry": "E", "area_percent_of_strongest": 4, "kinetic_energy_and_motion": "Y 50%, O 39%"}, {"frequency_cm-1": 210, "symmetry": "A1", "area_percent_of_strongest": 6, "kinetic_energy_and_motion": "O 55%, Y 41%"}, {"frequency_cm-1": 212, "symmetry": "B2", "area_percent_of_strongest": 1, "kinetic_energy_and_motion": "Y 44%, O 30%, Mo 26%"}, {"frequency_cm-1": 221, "symmetry": "B1", "area_percent_of_strongest": "<1", "kinetic_energy_and_motion": "O 47%, Y 39%; stretches Y–O"}, {"frequency_cm-1": 224, "symmetry": "E", "area_percent_of_strongest": 5, "kinetic_energy_and_motion": "Y 47%, O 45%"}, {"frequency_cm-1": 226, "symmetry": "B2", "area_percent_of_strongest": 2, "kinetic_energy_and_motion": "Y 54%, Mo 23%, O 23%"}, {"frequency_cm-1": 244, "symmetry": "E", "area_percent_of_strongest": 3, "kinetic_energy_and_motion": "O 77%; turns MoO₄ groups"}, {"frequency_cm-1": 246, "symmetry": "A1", "area_percent_of_strongest": "<1", "kinetic_energy_and_motion": "O 79%; turns MoO₄ groups"}, {"frequency_cm-1": 277, "symmetry": "E", "area_percent_of_strongest": 6, "kinetic_energy_and_motion": "O 86%; bends MoO₄ groups"}, {"frequency_cm-1": 278, "symmetry": "B1", "area_percent_of_strongest": 1, "kinetic_energy_and_motion": "O 84%, Mo 15%; bends MoO₄ groups"}, {"frequency_cm-1": 295, "symmetry": "E", "area_percent_of_strongest": "<1", "kinetic_energy_and_motion": "O 87%; bends MoO₄ groups"}, {"frequency_cm-1": 301, "symmetry": "B1", "area_percent_of_strongest": "<1", "kinetic_energy_and_motion": "O 84%; bends MoO₄ groups"}, {"frequency_cm-1": 301, "symmetry": "A1", "area_percent_of_strongest": 1, "kinetic_energy_and_motion": "O 93%; bends MoO₄ groups"}, {"frequency_cm-1": 313, "symmetry": "E", "area_percent_of_strongest": "<1", "kinetic_energy_and_motion": "O 78%, Mo 21%; bends MoO₄ groups"}, {"frequency_cm-1": 317, "symmetry": "B2", "area_percent_of_strongest": 4, "kinetic_energy_and_motion": "O 80%, Mo 20%; bends MoO₄ groups"}, {"frequency_cm-1": 321, "symmetry": "A1", "area_percent_of_strongest": 20, "kinetic_energy_and_motion": "O 89%; bends MoO₄ groups"}, {"frequency_cm-1": 330, "symmetry": "B2", "area_percent_of_strongest": 6, "kinetic_energy_and_motion": "O 90%; bends MoO₄ groups"}, {"frequency_cm-1": 331, "symmetry": "E", "area_percent_of_strongest": 42, "kinetic_energy_and_motion": "O 95%; bends MoO₄ groups"}, {"frequency_cm-1": 331, "symmetry": "B1", "area_percent_of_strongest": 13, "kinetic_energy_and_motion": "O 96%; bends MoO₄ groups"}, {"frequency_cm-1": 335, "symmetry": "B2", "area_percent_of_strongest": 2, "kinetic_energy_and_motion": "O 96%; bends MoO₄ groups"}, {"frequency_cm-1": 355, "symmetry": "E", "area_percent_of_strongest": 15, "kinetic_energy_and_motion": "O 82%, Mo 15%; bends MoO₄ groups"}, {"frequency_cm-1": 362, "symmetry": "E", "area_percent_of_strongest": 3, "kinetic_energy_and_motion": "O 82%; bends MoO₄ groups"}, {"frequency_cm-1": 363, "symmetry": "A1", "area_percent_of_strongest": 12, "kinetic_energy_and_motion": "O 87%; bends MoO₄ groups"}, {"frequency_cm-1": 365, "symmetry": "B2", "area_percent_of_strongest": 9, "kinetic_energy_and_motion": "O 92%; bends MoO₄ groups"}, {"frequency_cm-1": 371, "symmetry": "B2", "area_percent_of_strongest": 4, "kinetic_energy_and_motion": "O 87%; bends MoO₄ groups"}, {"frequency_cm-1": 376, "symmetry": "B1", "area_percent_of_strongest": 39, "kinetic_energy_and_motion": "O 94%; bends MoO₄ groups"}, {"frequency_cm-1": 376, "symmetry": "A1", "area_percent_of_strongest": 3, "kinetic_energy_and_motion": "O 83%, Y 15%; bends MoO₄ groups"}, {"frequency_cm-1": 402, "symmetry": "E", "area_percent_of_strongest": 6, "kinetic_energy_and_motion": "O 87%; bends MoO₄ groups"}, {"frequency_cm-1": 748, "symmetry": "E", "area_percent_of_strongest": 12, "kinetic_energy_and_motion": "O 78%, Mo 22%; stretches Mo–O antisymmetrically"}, {"frequency_cm-1": 812, "symmetry": "B1", "area_percent_of_strongest": 1, "kinetic_energy_and_motion": "O 79%, Mo 21%; stretches Mo–O antisymmetrically"}, {"frequency_cm-1": 817, "symmetry": "A1", "area_percent_of_strongest": 13, "kinetic_energy_and_motion": "O 81%, Mo 18%; stretches Mo–O antisymmetrically"}, {"frequency_cm-1": 826, "symmetry": "B2", "area_percent_of_strongest": 3, "kinetic_energy_and_motion": "O 81%, Mo 18%; stretches Mo–O antisymmetrically"}, {"frequency_cm-1": 828, "symmetry": "E", "area_percent_of_strongest": 30, "kinetic_energy_and_motion": "O 79%, Mo 21%; stretches Mo–O antisymmetrically"}, {"frequency_cm-1": 848, "symmetry": "E", "area_percent_of_strongest": 8, "kinetic_energy_and_motion": "O 80%, Mo 20%; stretches Mo–O antisymmetrically"}, {"frequency_cm-1": 857, "symmetry": "E", "area_percent_of_strongest": 3, "kinetic_energy_and_motion": "O 80%, Mo 20%; stretches Mo–O antisymmetrically"}, {"frequency_cm-1": 859, "symmetry": "B2", "area_percent_of_strongest": 4, "kinetic_energy_and_motion": "O 81%, Mo 19%; stretches Mo–O antisymmetrically"}, {"frequency_cm-1": 862, "symmetry": "B1", "area_percent_of_strongest": 23, "kinetic_energy_and_motion": "O 78%, Mo 21%; stretches Mo–O antisymmetrically"}, {"frequency_cm-1": 864, "symmetry": "A1", "area_percent_of_strongest": 19, "kinetic_energy_and_motion": "O 80%, Mo 20%; stretches Mo–O antisymmetrically"}, {"frequency_cm-1": 935, "symmetry": "E", "area_percent_of_strongest": 2, "kinetic_energy_and_motion": "O 85%, Mo 15%; stretches Mo–O antisymmetrically"}, {"frequency_cm-1": 960, "symmetry": "B2", "area_percent_of_strongest": "<1", "kinetic_energy_and_motion": "O 99%; stretches Mo–O symmetrically"}, {"frequency_cm-1": 963, "symmetry": "E", "area_percent_of_strongest": "<1", "kinetic_energy_and_motion": "O 98%; stretches Mo–O"}, {"frequency_cm-1": 967, "symmetry": "A1", "area_percent_of_strongest": 36, "kinetic_energy_and_motion": "O 99%; stretches Mo–O symmetrically"}, {"frequency_cm-1": 979, "symmetry": "A1", "area_percent_of_strongest": 100, "kinetic_energy_and_motion": "O 100%; stretches Mo–O symmetrically"}, {"frequency_cm-1": 997, "symmetry": "B2", "area_percent_of_strongest": 2, "kinetic_energy_and_motion": "O 84%, Mo 16%; stretches Mo–O antisymmetrically"}], "optical_modes_by_where_symmetry_allows_them": {"Raman": "14A1 + 11B1", "Raman and infrared": "14B2 + 25E", "neither Raman nor infrared": "10A2"}, "mean_electronic_permittivity": 3.22}, "structure": {"cell": {"a": 7.366, "c": 10.569}, "sites": [["Y", "4e", 0.1865, 0.6865, 0.2615], ["Mo", "2a", 0, 0, 0], ["Mo", "4e", 0.2069, 0.7069, 0.6444], ["O", "4e", 0.1946, 0.6946, 0.4789], ["O", "4e", 0.3734, 0.8734, 0.6904], ["O", "8f", 0.0045, 0.225, 0.704], ["O", "8f", 0.0407, 0.8095, 0.0967]], "relaxed_in": "r²SCAN", "starting_structure": "a calculated one from the Materials Project"}, "ground_state": {"method": "r²SCAN", "program": "dft", "energy_above_hull_meV_per_atom": 8, "magnetic_order": "none"}, "notes_on_the_results": {"notes": ["Its lines under 50 cm⁻¹ aren't counted among the strongest, in the shares or in the efficiencies. They lie close to the laser's own line, and their areas go nearly as the inverse square of an unsure frequency. As calculated, and in percent of the strongest line above 50 cm⁻¹, the area is under 1 at 38 cm⁻¹.", "In the vibration at 979 cm⁻¹, with the largest move of an atom taken as 0.1 Å, the first-order changes of length include +0.03 to +0.10 Å for Mo–O (1.75 to 1.80 Å long, and changing most at 1.76) and −0.09 to −0.02 Å for Y–O (2.24 to 2.40 Å long, and changing most at 2.24).", "For the three strongest lines above 50 cm⁻¹, the sites with at least 15% of the kinetic energy are: O4 (80%) in the A1 line at 979 cm⁻¹; O1 (43%), O3 (28%) and O2 (20%) in the E line at 331 cm⁻¹; O2 (71%) and O3 (18%) in the B1 line at 376 cm⁻¹. An element's sites are numbered in the structure's order.", "Polar modes are given at their transverse frequencies, with only the Raman area that is scattered within about 15 cm⁻¹ of those. Their longitudinal and oblique waves scatter at other frequencies, up to 1006 cm⁻¹, and are left out of the lines, the total and the shares.", "The remaining notes are on the crystal's structure and ground state.", "The crystal lies 8 meV per atom above another structure of this formula, one built by analogy with a form of Sm₂Mo₃O₁₂, in space group C2/c."]}, "run_times": {"this_property": ["r²SCAN DFPT Γ-point phonons, permittivity and Born charges with their ground state (34 atoms, 3×3×3 k-mesh, further k-points of its own for the field's response): 1.7 min on 16 vCPUs (AMD EPYC).", "r²SCAN DFPT Raman tensors and χ⁽²⁾ with their ground state (34 atoms, 18 k-points, further k-points of its own for the field's response): 2.6 min on 16 vCPUs (Intel Xeon).", "Together these used 69 vCPU-minutes."]}}